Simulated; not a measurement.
{"conductor": "MoSi2 (C11b)", "space_group": "I4/mmm (139)", "shape": "a free-standing wire along [001]", "atoms_in_the_bare_cut's_repeat": "Mo3Si6", "nominal_diameter_nm_at_r²SCAN's_lattice": 0.44, "series": ["The wires of MoSi2 (C11b) along [001]"], "about": "The ballistic conductance counts the channels that are open along the current, with the atoms at rest. It's the most that this perfect periodic structure could pass, with ideal contacts, and isn't a resistivity: a real line conducts far less once it's longer than a mean free path, and roughness can scatter its surface's states most.", "method": "Plane-wave PAW DFT in VASP, in r²SCAN, PBEsol and RPBE, at 450 eV, with the datasets Si and Mo_pv, about 11 Å of vacuum and no dipole correction. The structure is r²SCAN's, and in PBEsol and RPBE it's scaled evenly to that method's own bulk volume, without being relaxed again. The self-consistent run, which gives the work function, has a Gaussian smearing of 0.06 eV, and k-points that span 60 Å or more. In its fixed potential we took the bands and their slopes at 47 k-points in r²SCAN, on a mesh that is 5 times as fine near the Fermi level. Our own script then continued each level linearly across its cell of that mesh, found the chemical potential at 300 K, and averaged the number of open channels over the electrons' energies. The bulk's values are calculated likewise, along the same direction. The nominal diameter and cross-section are those of a cylinder that holds the conductor's atoms at the bulk's mean volume for an atom. The excess energy is at 0 K, over as much of the bulk crystal as its atoms make. 1 fΩ m² is 10⁻¹⁵ Ω m², and one quantum is 77.5 µS.", "structure_found_by": "Of the round cuts of about this diameter through the crystal, we took the one that breaks the fewest bonds for its girth and keeps near the formula, by a count of bonds and not by DFT. It keeps r²SCAN's bulk lattice along its axis, in the shortest repeat. PBEsol relaxed all its atoms, both as cut and from a shaken start with no symmetry. The shaken one ended 0.368 eV lower, and r²SCAN then relaxed that. Longer repeats and other packings weren't searched, so it needn't be the lowest form, and a real wire might reconstruct or break up. r²SCAN's relaxation has 0.1 eV of smearing, and k-points that span 40 Å or more. With those it also tried a start with parallel moments and one with mixed signs. No moment of 0.1 μB stayed that lowers the cell by 3 meV. r²SCAN's final run at that structure had no spin and a conductance along [001] of 1.01 per fΩ m². Another start ended 9 meV lower, with a largest moment of 0.41 μB and a conductance along [001] of 0.893 per fΩ m². On k-points that span 150 Å, a new start gained 0.1 meV at best. We then relaxed it once more, from that other start, at positions that it had reached in an earlier relaxation, with those k-points and the final run's smearing, and with each stage taking the last one's density. It then lay 45 meV below the first of those two states. The results are all at this last structure, where the other methods start from its moments, and take a start from larger ones only if it ends over 3 meV lower. Another magnetic order may be lower still.", "tests": "Our sums gave free electrons' exact conductance within 1% in one, two and three dimensions, but they can miscount at a node or a small gap, usually upwards, unless the mesh there is very fine. Several metals' bulk conductances are within about 1% of those that a second code, our DFT code, gave by another method, and CoSi's and CuAl2's within 3%. A finer mesh moved most tested bulks' by at most about 1%. In six wires, of Cu, Ru, Mo, NiAl, CoSi and NbAs, a cutoff of 600 eV, 5 Å more vacuum or denser k-points in the self-consistent run moved r²SCAN's conductance by at most 1.3%, its excess energy by 0.2% and its work function by 0.09 eV (2%). Two other settings matter more. ", "lab_check": "The conductance hasn't been checked against measurements. The work functions missed our check, on 24 clean faces of ten elements, in films of 1.5 nm or more, against Derry, Kern and Worth's recommended values (as arXiv:1902.07811 quotes them). On average r²SCAN's were 0.28 eV (5.9%) off, PBEsol's 0.20 eV (4.2%) and RPBE's 0.41 eV (8.7%), mostly too low, where our mark was 5%. Their changes between faces were 38 to 43% off, against a mark of 35%, though about 89% had the right sign.", "doubts": ["Some of these results are doubtful; see the notes after them."], "results": {"r²SCAN": {"ballistic_conductance_along": {"[001]": {"in_quanta_of_2e2_over_h": 1.5, "per_area_of_the_cross_section_per_fOhm_m2": 0.757, "the_bulk's_per_fOhm_m2": 0.12, "over_the_bulk's": 6.31, "quanta_with_the_chemical_potential_shifted_by_eV": {"-0.2": 1.54, "-0.1": 1.5, "+0.1": 1.63, "+0.2": 1.79}, "percent_in_the_up_spin": 33, "conductivity_over_the_bulk's_if_all_states_had_one_lifetime": 7.27}}, "density_of_states_at_the_chemical_potential_per_eV_and_atom_of_the_conductor": 0.204, "the_bulk's_density_of_states": 0.0679, "work_function_eV": 4.22, "excess_energy_eV_per_atom": 1.701, "excess_energy_per_nominal_surface_J_m2": 2.26, "moments_in_the_atoms'_spheres_muB": {"least": -0.03, "most": 0.7, "sum": 1.04}}, "PBEsol": {"lengths_scaled_by": 0.9975, "ballistic_conductance_along": {"[001]": {"in_quanta_of_2e2_over_h": 1.73, "per_area_of_the_cross_section_per_fOhm_m2": 0.877, "the_bulk's_per_fOhm_m2": 0.141, "over_the_bulk's": 6.24, "quanta_with_the_chemical_potential_shifted_by_eV": {"-0.2": 2.43, "-0.1": 2.13, "+0.1": 1.51, "+0.2": 1.45}, "percent_in_the_up_spin": 35, "conductivity_over_the_bulk's_if_all_states_had_one_lifetime": 4.43}}, "density_of_states_at_the_chemical_potential_per_eV_and_atom_of_the_conductor": 0.702, "the_bulk's_density_of_states": 0.0801, "work_function_eV": 4.27, "excess_energy_eV_per_atom": 1.857, "excess_energy_per_nominal_surface_J_m2": 2.47, "moments_in_the_atoms'_spheres_muB": {"least": -0.01, "most": 0.32, "sum": 0.6}}, "RPBE": {"lengths_scaled_by": 1.0085, "ballistic_conductance_along": {"[001]": {"in_quanta_of_2e2_over_h": 1.59, "per_area_of_the_cross_section_per_fOhm_m2": 0.789, "the_bulk's_per_fOhm_m2": 0.13, "over_the_bulk's": 6.05, "quanta_with_the_chemical_potential_shifted_by_eV": {"-0.2": 2.38, "-0.1": 1.92, "+0.1": 1.54, "+0.2": 1.51}, "percent_in_the_up_spin": 33, "conductivity_over_the_bulk's_if_all_states_had_one_lifetime": 5.43}}, "density_of_states_at_the_chemical_potential_per_eV_and_atom_of_the_conductor": 0.442, "the_bulk's_density_of_states": 0.0802, "work_function_eV": 4.12, "excess_energy_eV_per_atom": 1.485, "excess_energy_per_nominal_surface_J_m2": 1.94, "moments_in_the_atoms'_spheres_muB": {"least": -0.01, "most": 0.4, "sum": 0.73}}, "PBEsol+SOC": {"no_result": "It's magnetic in PBEsol, and we added spin–orbit coupling only where there are no moments."}}, "agreement_on_the_conductance_per_area": {"[001]": {"range_across_methods_as_percent_of_their_mean": 15, "it_is": "above the bulk's in every method"}}, "inside_the_wire": {"about": "In r²SCAN. The shares of the conductance along [001] weigh each state by its projections on the atoms' spheres, which favour d orbitals.", "a_bond_joins_atoms_of_the_ideal_cut_within_A": 3.13, "percent_of_the_bulk's_bonds_lost": 53, "mean_change_in_a_bond's_length_percent": -0.5, "widest_distance_across_between_nuclei_A": 3.1, "percent_of_atoms_that_lost_a_bond": 100, "percent_of_the_conductance_on_those": 100}, "structure_in_r²SCAN": {"repeat_A": [[7.8199, 0.0, 0.0]], "currents'_directions": {"[001]": [1.0, 0.0, 0.0]}, "atoms_A": [["Mo", 0.012, 2.795, 6.4], ["Si", 2.748, 2.282, 6.123], ["Si", 5.109, 2.288, 6.116], ["Mo", 3.924, 4.577, 6.804], ["Mo", 3.927, 4.112, 4.612], ["Si", 6.136, 3.942, 7.683], ["Si", 6.274, 4.272, 5.232], ["Si", 1.709, 3.941, 7.676], ["Si", 1.576, 4.251, 5.219]], "their_moments_muB": [0.7, 0.0, 0.0, -0.03, 0.35, -0.02, 0.03, -0.02, 0.03]}, "notes_on_the_results": {"doubts": ["An atom moved by 1.1 Å from the ideal cut, so this has partly rebuilt itself, and may no longer have the named faces or the crystal's packing.", "It has moments in r²SCAN, unlike the bulk in these runs. r²SCAN tends to overestimate a metal's moments, so they may be too large or spurious.", "In r²SCAN two starts ended in different states of the spins, and this is the lowest that we found."]}, "run_times": ["r²SCAN relaxation of a bulk crystal, in VASP, 2 runs (3 atoms): 66 to 120 s each on 16 vCPUs (AMD EPYC).", "r²SCAN bands of a bulk crystal, in VASP (3 atoms): 1,870 s on 32 vCPUs (AMD EPYC).", "PBEsol relaxation of a bulk crystal, in VASP, 2 runs (3 atoms): 22 to 82 s each on 16 vCPUs (AMD EPYC).", "PBEsol bands of a bulk crystal, in VASP (3 atoms): 636 s on 32 vCPUs (AMD EPYC).", "RPBE relaxation of a bulk crystal, in VASP, 2 runs (3 atoms): 21 to 88 s each on 16 vCPUs (AMD EPYC).", "RPBE bands of a bulk crystal, in VASP (3 atoms): 575 s on 32 vCPUs (AMD EPYC).", "PBEsol bands with spin–orbit coupling of a bulk crystal, in VASP (3 atoms): 6,465 s on 32 vCPUs (AMD EPYC).", "PBEsol relaxation of a wire, in VASP, which ended unfinished (9 atoms): 220 s on 32 vCPUs (AMD EPYC).", "PBEsol relaxation of a wire, in VASP, 2 runs (9 atoms): 88 to 134 s each on 32 vCPUs (AMD EPYC).", "r²SCAN relaxation of a wire, in VASP (9 atoms): 108 s on 32 vCPUs (AMD EPYC).", "r²SCAN single point of a wire, in VASP, 7 runs (9 atoms): 83 to 615 s each on 32 vCPUs (AMD EPYC, Intel Xeon).", "r²SCAN bands of a wire, in VASP, 2 runs (9 atoms): 343 to 1,129 s each on 32 vCPUs (AMD EPYC, Intel Xeon).", "r²SCAN single point of a bulk crystal, in VASP (3 atoms): 113 s on 16 vCPUs (AMD EPYC).", "PBEsol bands of a wire, in VASP, 2 runs (9 atoms): 121 to 260 s each on 32 vCPUs (AMD EPYC).", "PBEsol single point of a bulk crystal, in VASP (3 atoms): 66 s on 16 vCPUs (AMD EPYC).", "RPBE bands of a wire, in VASP, 2 runs (9 atoms): 265 to 357 s each on 32 vCPUs (AMD EPYC).", "RPBE single point of a bulk crystal, in VASP (3 atoms): 81 s on 16 vCPUs (AMD EPYC).", "PBEsol bands with spin–orbit coupling of a wire, in VASP (9 atoms): 392 s on 32 vCPUs (AMD EPYC).", "r²SCAN relaxation and then bands of a wire, in VASP (9 atoms): 1,322 s on 32 vCPUs (AMD EPYC).", "PBEsol single point of a wire, in VASP (9 atoms): 136 s on 32 vCPUs (AMD EPYC).", "RPBE single point of a wire, in VASP (9 atoms): 58 s on 32 vCPUs (AMD EPYC)."]}